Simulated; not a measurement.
{"title": "Diffusion of Fe through HfC, by Hf vacancies", "series": ["Fe in conducting carbides, on a metal's site", "Guests in HfC, on the Hf site"], "method": "Plane-wave PAW DFT in our DFT code, in a neutral periodic cell of the ideal crystal, of fixed size, at 0 K, with no zero-point energy or spin–orbit coupling. The learned potentials PET-MAD-S 1.6 and PET-OMat-S 1.0 proposed starting structures, and give none of the values. r²SCAN relaxed them with quicker settings: a 2×2×2 k-mesh, a smearing of 0.2 eV, coarser grids, larger cores for a host's late metals, and plane waves that fade out around 390 eV. r²SCAN's energies are single points at those structures, on a 5×5×5 mesh (interpolated from a coarser one) with that cutoff at 510 eV and a search for lower electronic and magnetic states, and are extrapolated from a smearing of 0.1 eV to none. PBEsol, RPBE and optB86b-vdW gave single points on the coarse mesh, with spin only where r²SCAN has moments and with those structures stretched to each one's own lattice, and take r²SCAN's correction for the mesh.", "search": "As the barrier was high, each potential led a search of its own. In the one that is kept, the potential found 59 forms and tried 193 paths between them. Over both, r²SCAN made 79 relaxations, screened the saddles that could matter by single points, and made 44 climbing-image elastic bands, from bent starts. No saddle's vibrations were calculated. The search allows one vacancy, within 6.0 Å of the guest, and at most one host atom on a wrong site, so it leaves out clusters of vacancies. This is diffusion through the perfect lattice, while in a real film grain boundaries are often much faster.", "definitions": "The migration barrier is the highest saddle of the lowest path found on which the guest can travel without end, over the defect's lowest form. The pair has to travel as a whole, so the vacancy must also get round the guest, or leave it and come back. A binding energy is positive where the two attract. The activation energies are the highest saddle over the lone guest on its site, with and without the cost of making the vacancy, and hold at low temperature while few guests are paired. But where a vacancy costs less than the binding energy, most guests on these sites are paired in equilibrium, so the one with equilibrium vacancies counts from the pair, and equals the migration barrier. Clusters aren't allowed for. A guest that prefers another sort of site has to pay that difference too. A removed host atom goes to a reservoir at either of two limits. Each is where the host meets that pure element (hexagonal close-packed Hf; diamond) or, if that comes first, where the other element's vacancies cost nothing. Each method has its own limits, which are named as in r²SCAN. These are outer bounds, which ignore antisites, the host's other compounds and any that the guest would form. A relaxation volume is by how much the defect would swell a free crystal, and directions are on the conventional cell's three axes.", "known_errors": "Against measurements, the main method's activation energies with equilibrium vacancies, taken at a pure element's chemical potential or midway between the two and not at these records' narrower limits, were 51% off on average (2.25 eV, and at worst 101% too high, for Mo in MoSi₂) for 10 cases in TiC, ZrC, NbC, NiAl, MoSi₂, TiSi₂, CoSi₂ and TiN, and 9 were too high. That misses our mark for the values. The other functionals erred alike. The cell's size and the search's limits explain a part. The rest, which wasn't tested, is probably that real samples are off stoichiometry, and diffuse by clusters of defects or along boundaries. So diffusion in a real film may be many decades faster. The barrier wasn't checked apart from the other terms. In tests, a final mesh 1.6 times as dense moved 9 barriers by 0.01 eV on average (0.4% of their size, and 0.03 eV at most), and 21 vacancies' formation energies by 0.03 eV on average (1.4% of their size, and 0.13 eV at most). Cells of twice the size moved 14 barriers by 0.09 eV on average (3.0% of their size, and 0.39 eV at most), and 12 vacancies' formation energies by 0.07 eV on average (2.3% of their size, and 0.29 eV at most). VASP in our DFT code's place moved 7 barriers by 0.01 eV on average (0.3% of their size, and 0.02 eV at most), and 4 vacancies' formation energies by 0.01 eV on average (0.3% of their size, and 0.02 eV at most). The search can miss a lower path or form. Of 53 routes that a test searched again, twice as hard and with other potentials, 4 ended with a saddle or a resting form over 0.1 eV lower, and 2 with one that much higher, by up to 23% of the barrier. Binding energies are less sure in proportion. The denser mesh moved 7 of them by 0.03 eV on average (9% of their size, and 0.06 eV at most), and the larger cells moved 10 by 0.04 eV (10%, and 0.14 eV at most).", "doubts": ["Some of these results are doubtful; see the notes after them."], "host": {"name": "HfC", "structure": "rock salt", "space_group": "Fm-3m (225)", "r²SCAN lattice constants, Å": [4.641, 4.641, 4.641], "r²SCAN bulk modulus, GPa": 245, "supercell": "128 sites, at least 13.13 Å from their images", "formation energy, eV per atom": {"r²SCAN": -1.14, "PBEsol": -1.0, "RPBE": -0.97, "optB86b-vdW": -1.05}, "r²SCAN mean Bader charges, e": {"Hf": 2.07, "C": -2.07}, "r²SCAN chemical potentials, in eV from the pure elements'": {"Hf-rich (where C vacancies cost nothing)": {"Hf": -0.84, "C": -1.44}, "C-rich": {"Hf": -2.28, "C": 0.0}}}, "values": {"migration barrier, eV": {"r²SCAN": 4.64, "PBEsol": 4.34, "RPBE": 3.99, "optB86b-vdW": 4.09}, "vacancy's formation energy, eV": {"against pure Hf": {"r²SCAN": 9.13, "PBEsol": 9.0, "RPBE": 8.19, "optB86b-vdW": 9.04}, "Hf-rich (where C vacancies cost nothing)": {"r²SCAN": 8.29, "RPBE": 7.36, "optB86b-vdW": 8.36}, "C-rich": {"r²SCAN": 6.85, "RPBE": 6.24, "optB86b-vdW": 6.94}}, "activation energy with equilibrium vacancies, eV": {"Hf-rich (where C vacancies cost nothing)": {"r²SCAN": 11.57, "PBEsol": 11.28, "RPBE": 10.09, "optB86b-vdW": 11.22}, "C-rich": {"r²SCAN": 10.12, "PBEsol": 10.06, "RPBE": 8.97, "optB86b-vdW": 9.8}}, "the lone vacancy": "It rebuilds itself, which gains 0.72 eV in r²SCAN with the quicker settings. Empty or shared sites: Hf, C. An atom of C lies off the sites, 1.35 Å from an atom of C.", "binding energy of the lowest pair, eV": {"r²SCAN": 1.37, "PBEsol": 1.27, "RPBE": 1.26, "optB86b-vdW": 1.23}, "activation energy at a fixed concentration of vacancies, eV": {"r²SCAN": 3.27, "RPBE": 2.74, "optB86b-vdW": 2.85}, "the path's highest hop that moves the guest": {"in which": "the guest moves 2.84 Å", "its top over the lowest pair, eV": {"r²SCAN": 4.11, "PBEsol": 4.34, "RPBE": 3.99, "optB86b-vdW": 3.95}}, "directions": "That barrier is for travel in all three dimensions."}, "rates": {"about": "Each is log₁₀ of a rate in s⁻¹, as ν exp(−E/kT) with that functional's energy. ν is 2.9 THz, the frequency in a sine-shaped well of the limiting hop's r²SCAN height, length and mass. That leaves out the entropy and the number of equivalent hops, which can add two or more decades, and an error of 0.1 eV is 0.75 decades at 400 °C.", "one pair's passages over the highest saddle": {"100 °C": {"r²SCAN": -50.2, "PBEsol": -46.1, "RPBE": -41.5, "optB86b-vdW": -42.7}, "400 °C": {"r²SCAN": -22.3, "PBEsol": -20.0, "RPBE": -17.4, "optB86b-vdW": -18.1}, "800 °C": {"r²SCAN": -9.3, "PBEsol": -7.9, "RPBE": -6.3, "optB86b-vdW": -6.7}}}, "the lowest form, in r²SCAN": {"form": "The guest is on a site of Hf, 0.28 Å from its centre. Empty or shared sites: C (2.5 Å from the guest), Hf (3.6 Å from the guest). An atom of C (3.1 Å from the guest) lies off the sites, 1.34 Å from an atom of C.", "guest's nearest atoms' distances, Å": {"C": [2.08, 2.08, 2.27, 2.29, 2.45]}, "guest's Bader charge, e": 0.97, "guest's Bader volume, Å³": 11.7, "guest's moment, μB": 2.94, "relaxation volume, Å³": -3.0, "atoms around the guest (x y z from it, Å)": "C -0.01 -0.18 -2.07; C -0.02 2.07 0.22; C -2.25 -0.18 0.24; C 2.28 -0.15 0.19; C 0.10 -2.39 0.55; Hf -0.02 2.15 -2.14; C 0.85 -2.42 1.66; Hf 2.29 -0.16 -2.12; Hf -2.32 -0.19 -2.09; Hf 2.29 2.13 0.20; Hf -2.32 2.11 0.22; Hf -0.01 -2.49 -2.13; Hf -0.02 2.23 2.54; Hf -2.34 -2.48 0.29; Hf 2.37 -0.13 2.49; Hf 2.45 -2.50 0.06"}, "the highest saddle, in r²SCAN": {"on a hop in which": "an atom of Hf moves 3.35 Å", "guest's nearest atoms' distances, Å": {"C": [1.87, 1.96, 2.02, 2.16, 2.25]}, "guest's Bader charge, e": 0.75, "guest's Bader volume, Å³": 10.5, "guest's moment, μB": 2.34, "relaxation volume, Å³": 1.8, "guest's moment in the other methods, μB": {"PBEsol": 1.29, "RPBE": 1.76, "optB86b-vdW": 1.44}, "atoms around the guest (x y z from it, Å)": "C 1.56 -1.03 0.12; C -1.93 -0.28 0.24; C 0.41 1.96 0.24; C 0.42 -0.28 -2.10; C 0.68 -2.11 0.37; Hf -1.89 2.03 0.24; C 2.80 -0.48 0.30; Hf -1.90 -0.30 -2.13; Hf 0.45 2.01 -2.11; Hf -1.84 -2.56 0.30; Hf 1.52 -1.32 2.46; Hf -1.95 -0.32 2.57; Hf 0.46 2.07 2.56; Hf 0.48 -2.60 -2.09; Hf 2.74 2.00 0.29; C -1.88 2.01 -2.10"}, "path": {"about": "Energies here are r²SCAN's with the quicker settings, over form A, which is the lowest with the final ones. These hops can be repeated without end, and each round advances the guest by 1.64 Å along [1 -1 0] on average.", "forms": {"A": {"energy, eV": 0.0, "form": "The guest is on a site of Hf, 0.28 Å from its centre. Empty or shared sites: C (2.5 Å from the guest), Hf (3.6 Å from the guest). An atom of C (3.1 Å from the guest) lies off the sites, 1.34 Å from an atom of C."}, "B": {"energy, eV": 1.12, "form": "The guest is on a site of Hf, 0.34 Å from its centre. Empty or shared sites: C (2.6 Å from the guest), Hf (3.6 Å from the guest). An atom of C (2.1 Å from the guest) lies off the sites, 1.33 Å from an atom of C."}, "C": {"energy, eV": 0.92, "form": "The guest is on a site of Hf, 0.46 Å from its centre. Empty or shared sites: C (2.6 Å from the guest), Hf (3.7 Å from the guest). An atom of C (1.8 Å from the guest) lies off the sites, 1.26 Å from an atom of C."}, "D": {"energy, eV": 1.09, "form": "The guest is on a site of Hf, 0.62 Å from its centre. Empty or shared sites: C (2.7 Å from the guest), Hf (3.7 Å from the guest). An atom of C (1.9 Å from the guest) lies off the sites, 1.37 Å from an atom of C."}, "E": {"energy, eV": 1.82, "form": "The guest is on a site of Hf, 0.58 Å from its centre. Empty or shared sites: C (2.7 Å from the guest), Hf (3.4 Å from the guest). An atom of C (1.8 Å from the guest) lies off the sites, 1.31 Å from an atom of C."}, "F": {"energy, eV": 1.48, "form": "The guest is on a site of Hf, 0.59 Å from its centre. Empty or shared sites: C (2.8 Å from the guest), Hf (3.4 Å from the guest). An atom of C (1.9 Å from the guest) lies off the sites, 1.52 Å from an atom of C."}, "G": {"energy, eV": 1.81, "form": "The guest is on a site of Hf, 0.22 Å from its centre. Empty site: Hf (3.1 Å from the guest)."}}, "hops": [{"from": "A", "to": "B", "in which": "an atom of C moves 1.63 Å", "top, eV": 1.35}, {"from": "B", "to": "C", "in which": "an atom of C moves 0.96 Å", "top, eV": 1.16}, {"from": "C", "to": "D", "in which": "an atom of C moves 1.23 Å", "top, eV": 1.55}, {"from": "D", "to": "E", "in which": "an atom of C moves 0.8 Å", "top, eV": 2.13}, {"from": "E", "to": "F", "in which": "an atom of C moves 1.07 Å", "top, eV": 2.0}, {"from": "F", "to": "G", "in which": "an atom of C moves 1.88 Å", "top, eV": 2.96}, {"from": "G", "to": "G", "in which": "the guest moves 2.84 Å", "top, eV": 4.16}, {"from": "G", "to": "F", "in which": "an atom of C moves 1.88 Å", "top, eV": 2.96}, {"from": "F", "to": "E", "in which": "an atom of C moves 1.07 Å", "top, eV": 2.0}, {"from": "E", "to": "D", "in which": "an atom of C moves 0.8 Å", "top, eV": 2.13}, {"from": "D", "to": "D", "in which": "an atom of Hf moves 3.35 Å", "top, eV": 4.69}, {"from": "D", "to": "C", "in which": "an atom of C moves 1.23 Å", "top, eV": 1.55}, {"from": "C", "to": "B", "in which": "an atom of C moves 0.96 Å", "top, eV": 1.16}, {"from": "B", "to": "A", "in which": "an atom of C moves 1.63 Å", "top, eV": 1.35}]}, "notes_on_the_results": {"doubts": ["The search stopped with hops still untried that might give a lower path."]}, "run_times": ["r²SCAN relaxation of the perfect supercell, in our DFT code (128 atoms): 133 s on 16 vCPUs (AMD EPYC).", "r²SCAN single points at the full cutoff, on the fine mesh with a search for lower electronic states, and on the coarse mesh, in our DFT code, 2 runs (127 to 128 atoms): 761 to 768 s each on 32 vCPUs (AMD EPYC).", "single points in PBEsol, RPBE, optB86b-vdW, in our DFT code, 2 runs (127 to 128 atoms): 260 to 281 s each on 8 vCPUs (AMD EPYC).", "relaxations of a reference crystal or molecule in each functional, in our DFT code, 8 runs (2 to 8 atoms): 5 to 22 s each on 8 vCPUs (AMD EPYC).", "a search for forms and paths with the learned potential PET-OMat-S 1.0, which only proposes structures (127 atoms): 2,032 s on 8 vCPUs (Intel Xeon).", "a stretch of the search for the lowest path, which is many r²SCAN relaxations and elastic bands, in our DFT code, 2 runs (127 atoms): 1,495 to 1,895 s each on one H100.", "a search for forms and paths with the learned potential PET-MAD-S 1.6, which only proposes structures (127 atoms): 7,212 s on 8 vCPUs (AMD EPYC).", "r²SCAN single points at the full cutoff, on the fine mesh with a search for lower electronic states, and on the coarse mesh, in our DFT code, 5 runs (127 to 128 atoms): 43 to 50 s each on one H100.", "single points in PBEsol, RPBE, optB86b-vdW, in our DFT code, 2 runs (127 to 128 atoms): 36 to 143 s each on one H100.", "a search for single sites' forms with the learned potential PET-OMat-S 1.0, which only proposes structures, 2 runs (127 to 128 atoms): 246 to 692 s each on 4 vCPUs (AMD EPYC).", "r²SCAN relaxations of one site, in our DFT code, 2 runs (127 to 128 atoms): 649 to 1,408 s each on 8 vCPUs (AMD EPYC, Intel Xeon 6975P-C)."]}